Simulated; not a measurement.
{"formula": "ScNi5As", "space_group": "P4/mmm", "property": "Bader charges", "method": {"name": "r²SCAN, with Bader's analysis of the density", "program": "our DFT code", "known_error": "In our tests on over 100 crystals, our DFT code's and VASP's mean charges of an element differed by 0.01 e in the median, and by about 0.3 e at most, in perchlorates, where our DFT code's match a calculation with all the electrons."}, "notes": ["Sites are numbered by element in the order of the structure's list, and are given only where an element's atoms differ by 0.05 e or more.", "A Bader charge is not an oxidation state: in a salt it's usually smaller, and in an alloy it also counts how the atoms share the space.", "Our own script averages the atoms' charges, and gives any maximum of the density on a bond between two like atoms of a non-metal or metalloid to those atoms.", "Electrons between the atoms, as in an electride, count as an atom's unless the density has a maximum there."], "values": {"mean_charges_e": {"Sc": 1.53, "Ni": -0.26, "As": -0.23}, "charges_of_unlike_sites_e": {"Ni1": -0.46, "Ni2": -0.21}, "mean_basin_volumes_Å3": {"Sc": 9.3, "Ni": 13.0, "As": 14.8}}, "structure": {"cell": {"a": 3.698, "c": 6.509}, "sites": [["Sc", "1a", 0, 0, 0], ["Ni", "1c", 0.5, 0.5, 0], ["Ni", "4i", 0, 0.5, 0.284], ["As", "1d", 0.5, 0.5, 0.5]], "relaxed_in": "r²SCAN", "starting_structure": "a calculated one from the Alexandria database"}, "ground_state": {"method": "r²SCAN", "program": "our DFT code", "energy_above_hull_meV_per_atom": 135, "magnetic_order": "none"}, "run_times": {"this_property": ["Our DFT code, r²SCAN single point with Bader charges (7 atoms, 968 k-points): 24 s on 4 vCPUs (Intel Xeon)."]}}